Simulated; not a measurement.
{"step": "Hf(NH2)Br4* → Hf(HBr)(NH)Br3*", "face": "HfN(100)", "about": "Part of a network of reactions for the thermal atomic layer deposition of HfN on itself. The slab was cut from the crystal at rev-vdW-DF2's lattice (a = 4.529 Å), and is 6.9 Å thick, with its lowest 50% of atoms held and Hf and N outermost. In rev-vdW-DF2 it had the lowest surface energy of 6 endings with the film's own formula, of 6 low-index faces that aren't polar, each in its smallest cell. In rev-vdW-DF2's tests of this slab with Cl, CO and an adatom, a finer k-mesh than the energies' moved an energy of adsorption by up to 0.02 eV (1.1%), a wider cell (where the site was the same) by 0.01 eV (0.6%), and more held layers by 0.07 eV (3.0%), where the percentages are of those energies' mean size. Its low work function can bring the program's warning of density in the vacuum, but 7.5 Å more vacuum moved the energies of NH₃, NH₂ and Br by at most 0.001 eV (0.1% of their binding). Vibrations are taken on a rigid slab, so by the reduced mass the stretch of a bond to one of its N, other than H's, can be a quarter or more too low.", "method": "Plane-wave PAW DFT in our DFT code. rev-vdW-DF2 made the structures and vibrations, from starts that learned potentials proposed, and r²SCAN+rVV10, optB88-vdW and RPBE are single points on those structures. optB88-vdW is close kin to rev-vdW-DF2, so their agreement shows little, and RPBE has no dispersion, so it binds large fragments too weakly. A star marks what is adsorbed. Each fragment is alone in its cell on a clean face, where a film that grows is crowded and rough. Energies are electronic, with no zero-point energy unless they say so. The slab is Hf40N40, with its lowest 40 atoms held, in a cell of 1.03 nm² by 25 Å, with a dipole correction. Its k-mesh is 2×2 shifted for structures and 3×3 for energies, which are extrapolated from a Gaussian smearing of 0.2 eV. Each energy had a search for lower electronic states. rev-vdW-DF2's also tested for a magnet, and the other methods have spin only where it found one. Wavenumbers are with the slab held still, so by the reduced mass the stretch of a bond to one of its atoms is too low, by up to about half where that atom is much the lighter. Reactants and products are each at their lowest found, and apart, from runs that aren't among those timed here. Atoms count as bonded within 1.22 times the sum of their covalent radii plus 0.1 Å, and hollows of different stacking aren't told apart.", "search": "The learned potential PET-MAD began 18 scans and 40 guesses with the bonds half made, and refined the lowest, which it also tried at 24 other places. Another learned potential climbed from 32 copies of the lowest tops. DFT tried 1 of the lowest paths, and a lower one may exist. Moves between sites and conformers are taken to be faster than the step. One calculator jumped between all these structures, which is the likely cause of any warning on its trajectory's energy.", "known_errors": ["Against 15 barriers of small molecules on Ru, Rh, Ir and NiAl, derived from measurements (three are those of functionals that match molecular beams, one of them RPBE), the mean absolute error was 0.41 eV (46% of the mean size) in rev-vdW-DF2, 0.50 (55%) in r²SCAN+rVV10, 0.35 (39%) in optB88-vdW and 0.16 (18%) in RPBE. On average rev-vdW-DF2 put the 7 from the gas 0.56 eV (77%) too low, the 5 splittings on the surface 0.29 eV (31%) too low and the 3 recombinations 0.28 eV (22%) too high. In rev-vdW-DF2, 29 differences between them of over 0.2 eV (0.87 on average) were 58% off, and 86% had the right sign. So rev-vdW-DF2 missed our pass mark (0.2 eV and 25%, with differences under 50% off and 85% right in sign). RPBE met it. Trends between faces are barely tested. No measured case had a halogen, a precursor or a large ligand, or was on Mo or a silicide.", "In all 26 whole reactions that were checked against tabulated enthalpies (of metal halides, carbonyls and RuO₄), all four methods put the way from the gaseous precursor to the film too far uphill, by a mean 1.6 to 1.9 eV a molecule (47% to 57% of the mean size). Their spread doesn't show this error, and how it's shared among the steps is unknown.", "A random 162 steps were searched again on PET-MAD alone, about three times as hard and from another seed. In rev-vdW-DF2 its top was over 0.1 eV lower (about 14% of a typical barrier) in 24, and that much higher in 11. Only 10 of the lower ones were converged saddles that lead to the products, and those were at most 0.5 eV lower.", "As a test of the program alone, VASP made r²SCAN+rVV10 single points on the same structures for 1099 steps of smaller fragments without spin. Its barriers differed from our DFT code's by a mean 0.004 eV (0.6% of their mean size), and by at most 0.03."], "outcome": "The top is a saddle that was converged on DFT's forces, with a negative curvature along its mode. DFT relaxations from its two sides gave the structures before and after it. Those could stop at 0.05 eV/Å, so either may be a shelf and no true minimum.", "top_above_the_reactants_eV": {"rev-vdW-DF2": 1.75, "r²SCAN+rVV10": 1.9, "optB88-vdW": 1.77, "RPBE": 1.74, "range": "0.16 eV, 9% of their mean size (0.15 eV without RPBE)"}, "reaction_energy_eV": {"rev-vdW-DF2": 1.69, "r²SCAN+rVV10": 1.83, "optB88-vdW": 1.7, "RPBE": 1.67, "range": "0.16 eV, 9% of their mean size (0.14 eV without RPBE)", "signs": "agree"}, "rates": {"about": "By transition-state theory, at kT/h over the highest in free energy of the top and the two sides, with no tunnelling, diffusion or count of equivalent paths. Where two fragments meet, a constant is per site, and is to be multiplied by both coverages. The adsorbate's atoms vibrate harmonically on a rigid slab, with imaginary modes and those under 50 cm⁻¹ raised to that, which understates the entropy of what is loosely bound.", "°C": [200, 300, 400], "forward": {"rev-vdW-DF2_zero_point_change_to_the_top_eV": -0.18, "rev-vdW-DF2_prefactor_over_the_top_at_300_°C_per_s": "4.8e+13", "log10_rate_constant_per_s": {"rev-vdW-DF2": [-3.2, -0.1, 2.0], "r²SCAN+rVV10": [-4.7, -1.4, 1.0], "optB88-vdW": [-3.4, -0.3, 1.9], "RPBE": [-3.1, -0.1, 2.1], "range": [1.6, 1.3, 1.1], "range_without_RPBE": [1.5, 1.3, 1.0]}}, "backward": {"rev-vdW-DF2_zero_point_change_to_the_top_eV": -0.02, "rev-vdW-DF2_prefactor_over_the_top_at_300_°C_per_s": "5.7e+12", "log10_rate_constant_per_s": {"rev-vdW-DF2": [12.3, 12.4, 12.5], "r²SCAN+rVV10": [12.2, 12.4, 12.4], "optB88-vdW": [12.2, 12.3, 12.4], "RPBE": [12.2, 12.3, 12.4], "range": [0.1, 0.1, 0.1], "range_without_RPBE": [0.1, 0.1, 0.1]}}}, "in_rev-vdW-DF2": {"apart": {"Hf(NH2)Br4*": "Hf to 4 Hf and 1 N; Br to 1 Hf (×3); N to 1 Hf", "Hf(HBr)(NH)Br3*": "Hf to 4 Hf and 1 N; Br to 1 Hf (×3); N to 1 Hf"}, "along_the_path": {"before": {"eV_against_the_top_on_the_structures_mesh": -1.76, "parting_N6–H7_Å": 1.03, "forming_Br2–H7_Å": 3.38, "bonded": "Hf to 4 Hf and 1 N; Br to 1 Hf (×3); N to 1 Hf"}, "top": {"eV_against_the_top_on_the_structures_mesh": 0.0, "parting_N6–H7_Å": 2.48, "forming_Br2–H7_Å": 1.45, "bonded": "Hf to 4 Hf and 1 N; Br to 1 Hf (×3); N to 1 Hf"}, "after": {"eV_against_the_top_on_the_structures_mesh": -0.06, "parting_N6–H7_Å": 3.85, "forming_Br2–H7_Å": 1.44, "bonded": "Hf to 4 Hf and 1 N; Br to 1 Hf (×3); N to 1 Hf"}}, "at_the_top": {"bonds_to_the_slab_Å": {"Hf1–N(s)": [2.15], "Hf1–Hf(s)": [3.08, 3.27, 3.28, 3.35], "Br3–Hf(s)": [2.77], "Br4–Hf(s)": [2.75], "Br5–Hf(s)": [2.75], "N6–Hf(s)": [2.15]}, "own_bonds_Å": {"Hf1–Br2": 3.06, "Hf1–Br3": 2.78, "Hf1–Br4": 2.69, "Hf1–Br5": 2.7, "Hf1–N6": 1.98, "Br2–H7": 1.45, "N6–H8": 1.02}, "bader_charge_e": -1.11, "bader_charges_e": {"Hf1": 1.97, "Br2": -0.14, "Br3": -0.69, "Br4": -0.66, "Br5": -0.66, "N6": -1.43, "H7": 0.16, "H8": 0.34}, "work_function_eV": {"clean": 2.87, "with_it": 3.36}, "d_band_centre_of_the_bonded_atoms_when_clean_eV": 1.44, "largest_move_of_a_slab_atom_Å": 0.23, "wavenumbers_cm-1": "227i 34 38 45 55 63 71 82 89 113 128 130 140 151 165 181 185 195 416 444 613 658 2387 3410", "structure_Å": "Hf1 0.00 0.00 2.26; Br2 0.13 0.42 5.29; Br3 -1.20 -2.46 2.74; Br4 2.30 -1.32 2.70; Br5 -2.45 1.03 2.69; N6 0.90 1.77 2.22; H7 0.26 1.69 4.62; H8 1.41 2.45 2.79; Hf(s) -2.15 0.90 -0.04; Hf(s) 0.97 1.95 0.08; Hf(s) 2.01 -1.18 -0.04; Hf(s) -1.10 -2.20 -0.01; N(s) -0.06 -0.12 0.12"}}, "run_times": ["a search for a fragment's poses with the learned potential PET-MAD (88 atoms): 329 s on 16 vCPUs (AMD EPYC).", "a search for a step's saddles with the learned potential PET-MAD (88 atoms): 826 s on 16 vCPUs (AMD EPYC).", "rev-vdW-DF2 search for a saddle and its ends in our DFT code, with the learned potential PET-MAD choosing the steps (88 atoms): 1,253 s on 16 vCPUs (Intel Xeon).", "rev-vdW-DF2 relaxation of a slab in our DFT code (80 atoms): 41 s on 16 vCPUs (AMD EPYC).", "rev-vdW-DF2 single point on a slab in our DFT code, with a search for lower electronic states, 3 runs (80 to 88 atoms): 50 to 641 s each on 16 vCPUs (AMD EPYC, Intel Xeon).", "r²SCAN+rVV10 single point on a slab in our DFT code, with a search for lower electronic states, 2 runs (80 to 88 atoms): 185 to 405 s each on 16 vCPUs (AMD EPYC, Intel Xeon).", "optB88-vdW single point on a slab in our DFT code, with a search for lower electronic states, 2 runs (80 to 88 atoms): 68 to 98 s each on 16 vCPUs (AMD EPYC, Intel Xeon).", "RPBE single point on a slab in our DFT code, with a search for lower electronic states, 2 runs (80 to 88 atoms): 60 to 79 s each on 16 vCPUs (AMD EPYC).", "searches for saddles and their ends with a learned potential, and not DFT (88 atoms): 44 s on one shared H100.", "rev-vdW-DF2 force constants of an adsorbate by finite differences in our DFT code, 2 runs (88 atoms): 360 to 385 s each on 16 vCPUs (AMD EPYC)."]}